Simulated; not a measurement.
{"formula": "K2NaEuCl6", "space_group": "R-3m", "property": "band gap", "method": {"name": "HSE06, without phonons or spin–orbit coupling", "program": "dft", "known_error": "We have no test on trivalent europium, whose empty 4f level may set the gap, and in our tests on three chalcogenides of divalent europium, whose gaps start from 4f levels, HSE06 was 1 to 1.5 eV narrower than the measured gap."}, "notes": ["The least direct gap is taken within one spin.", "HSE06 with spin–orbit coupling isn't set up here for magnets.", "Spin–orbit coupling, which is left out, splits a partly filled f shell, and may change this gap markedly.", "Coordinates of k are in the reciprocal axes of the conventional cell.", "The remaining notes are on the crystal's structure and ground state.", "r²SCAN puts Eu's filled 4f levels too high, which narrows the gap of a compound of divalent Eu or closes it, and its volume can be 5% too small. It also binds trivalent Eu too weakly, by about 0.6 eV for each Eu atom beyond its usual error, in our test against measurement.", "r²SCAN+rVV10 can choose the wrong magnetic order, or give one to a crystal that really has none."], "caution": "The crystal's structure or ground state is in some doubt; see the notes after the results.", "values": {"band_gap_eV": 2.56, "gap_type": "indirect", "valence_top_at": "Γ", "conduction_bottom_at": "zone-boundary point k = (0, 0, 1.5)", "least_direct_gap_eV": 2.65, "least_direct_gap_at": "zone-boundary point k = (0, 0.5, 1)", "band_gap_with_spin_orbit_eV": null}, "structure": {"cell": {"a": 7.522, "c": 18.358}, "sites": [["K", "6c", 0, 0, 0.2307], ["Na", "3a", 0, 0, 0], ["Eu", "3b", 0, 0, 0.5], ["Cl", "18h", 0.1635, 0.8365, 0.0868]], "relaxed_in": "r²SCAN+rVV10", "starting_structure": "a calculated one from the Materials Project"}, "ground_state": {"method": "r²SCAN+rVV10", "program": "dft", "energy_above_hull_meV_per_atom": 90, "band_gap_eV": 0.44, "magnetic_order": "ferromagnetic", "kind_of_order_is_decided_in_this_method": false}, "notes_on_the_results": {"notes": ["Both edges belong to the majority spin.", "The remaining notes are on the crystal's structure and ground state.", "The crystal's relaxation began in space group Fm-3m with 10 atoms in the primitive cell, and didn't keep that symmetry.", "Its Eu has a moment of about 6 μB, which marks it as trivalent, or nearly so. The real trivalent ion has no moment in its ground state, since its orbital moment, which is left out here, cancels its spin. r²SCAN+rVV10 also puts its one empty majority-spin 4f level at or just above the Fermi level, which closes any real gap or makes it far too narrow.", "The magnetic order is undecided, since the lowest states are too close to rank with confidence. The spins lie 7.5 Å or more apart and hardly couple, so they would be paramagnetic at all but the lowest temperatures."]}, "run_times": {"this_property": ["HSE06 single point with band energies (10 atoms, 3×3×3 k-mesh, bands at 3 k-points, spin-polarised): 30 s on 16 vCPUs (Intel Xeon)."]}}